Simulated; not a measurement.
{"formula": "Cu2SeS", "space_group": "I-42d", "property": "electric field gradients and quadrupole couplings", "method": {"name": "r²SCAN", "program": "dft", "known_error": "In our tests on 74 crystals, 83 quadrupole couplings of various elements lay typically 10% from the measured ones, and within 25% four times in five, though small ones can be far off."}, "notes": ["The gradients are for atoms at rest. Vzz is the tensor's principal value of largest size. A coupling is the size of eQVzz/h, for the isotope's tabulated quadrupole moment Q (Stone, IAEA, INDC(NDS)-0833, 2021)."], "caution": "Some of these results are doubtful; see the notes after them.", "structure": {"cell": {"a": 5.293, "c": 10.639}, "sites": [["Cu", "8d", 0.272, 0.25, 0.125], ["Se", "4a", 0, 0, 0], ["S", "4b", 0, 0, 0.5]], "relaxed_in": "r²SCAN", "starting_structure": "a calculated one from the Alexandria database"}, "values": {"sites": {"Cu": {"Vzz_1e21_V_per_m2": 1.66, "asymmetry": 0.99, "isotope": "63Cu", "quadrupole_coupling_size_MHz": 8.8, "highest_NQR_line_MHz": 5.07}, "Se": {"Vzz_1e21_V_per_m2": 1.17, "asymmetry": 0.0}, "S": {"Vzz_1e21_V_per_m2": -0.24, "asymmetry": 0.0, "isotope": "33S", "quadrupole_coupling_size_MHz": 0.41, "highest_NQR_line_MHz": 0.205}}}, "ground_state": {"method": "r²SCAN", "program": "dft", "energy_above_hull_meV_per_atom": 18, "magnetic_order": "none"}, "notes_on_the_results": {"notes": ["By Löwdin's projections, Cu's d orbitals hold 9.60 electrons, and dxy + dx²−y² − (dxz + dyz)/2 − dz² is −0.01, with z along the axis of Vzz. These counts move charge from anions to cations, so they compare only between sites with like neighbours, and to about 0.03 electron. A positive imbalance makes Vzz more positive, but uneven p orbitals, which aren't counted, often outweigh it.", "At Se and S, a coarser mesh of k-points may change the gradient by up to a quarter, or by 0.04 × 10²¹ V/m² where it is small.", "Where the asymmetry is near 1, Vzz's sign and axis say little."]}, "run_times": {"this_property": ["r²SCAN single point with electric field gradients (8 atoms, 3,200 k-points): 24 s on 16 vCPUs (AMD EPYC).", "r²SCAN single point with electric field gradients (8 atoms, 1,600 k-points): 43 s on 4 vCPUs (AMD EPYC).", "r²SCAN single point (8 atoms, 600 k-points): 29 s on 4 vCPUs (AMD EPYC).", "Together these used 11 vCPU-minutes."]}}